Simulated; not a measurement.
{"formula": "MgCo4O8", "space_group": "C2/m", "property": "orbital make-up of the electronic states", "method": {"name": "r²SCAN+U (U = 2.3 eV on Co), with Löwdin's projections of the states", "program": "our DFT code", "known_error": "In our tests on eleven compounds of Cr to Ni, VASP's U, which acts on other orbitals than our DFT code's, gave the d states 1 to 9 points more of the valence edge, in one made the lowest empty state another band's, and moved the d states' centre up by up to 0.4 eV and the anion's p down by up to 0.6 in the five where those were compared, while another choice of orbitals often changes a share by 10 to 60% of itself."}, "notes": ["Our DFT code projects the states on free atoms' orbitals, made orthogonal by Löwdin's method, and our own script averages over energy, so counts and shares are approximate.", "A shell's centre is the mean energy of the middle 80% of its filled states, over all its element's atoms, and its marks are the means around their 10% and 90% points. Its count includes its share of the bonds, so a formally empty shell has one too.", "What a shell has below the lowest energy that is counted, as in the 2s bands of N, O and F, is left out, so its count can be short.", "Energies are from the valence-band top, and states are counted down to −12 eV. A shell may have gaps between its marks, so its centre is a mean and needn't be a level. Weight in a distant band can pull a mark far out, and the centre too.", "The U lowers the filled states of the shell that it acts on and raises the empty ones, so these figures depend on its size.", "The shares of the highest filled and the lowest empty state are means over any states that are degenerate with them. Those within 0.3 eV can differ, since a flatter band nearby can outweigh that state.", "The rest of the states lies in shells that aren't named, such as most elements' outer s, or in no orbital, as between the atoms. Most metals' empty p shells aren't projected on, so their neighbours' counts and shares take in part of that weight.", "The remaining notes are on the crystal's structure and ground state.", "In our tests on oxides, the gap in r²SCAN with a U missed measured ones by 0.5 eV on average, and was about as often too wide as too narrow.", "r²SCAN+U can choose the wrong magnetic order, or give one to a crystal that really has none."], "caution": "The crystal's structure or ground state is in some doubt; see the notes after the results.", "structure": {"cell": {"a": 9.862, "b": 5.681, "c": 5.585, "beta": 126.13}, "sites": [["Mg", "2a", 0, 0, 0], ["Co", "2b", 0, 0.5, 0], ["Co", "2d", 0, 0.5, 0.5], ["Co", "4e", 0.25, 0.25, 0], ["O", "4i", 0.2581, 0, 0.2317], ["O", "4i", 0.261, 0, 0.7949], ["O", "8j", 0.0164, 0.271, 0.7706]], "relaxed_in": "r²SCAN+U (U = 2.3 eV on Co)", "starting_structure": "a calculated one from the Materials Project"}, "values": {"filled_shells": {"Co 3d": {"electrons_per_atom": 7.0, "centre_eV": -2.79, "lower_mark_eV": -5.7, "upper_mark_eV": -0.5}, "O 2p": {"electrons_per_atom": 4.9, "centre_eV": -3.18, "lower_mark_eV": -5.7, "upper_mark_eV": -0.7}}, "shares_within_0.3_eV_of_the_valence_band_top_percent": {"O 2p": 54, "Co 3d": 45, "the rest": 1}, "shares_within_0.3_eV_of_the_conduction_band_bottom_percent": {"Co 3d": 82, "O 2p": 17, "the rest": 2}, "shares_of_the_highest_filled_state_percent": {"O 2p": 55, "Co 3d": 44, "the rest": 1}, "shares_of_the_lowest_empty_state_percent": {"Co 3d": 88, "O 2p": 10, "the rest": 2}}, "ground_state": {"method": "r²SCAN+U", "program": "our DFT code", "energy_above_hull_meV_per_atom": 113, "magnetic_order": "antiferromagnetic"}, "notes_on_the_results": {"notes": ["The remaining notes are on the crystal's structure and ground state.", "The crystal's structure is within 0.1 Å of space group R-3m.", "Another structure of this formula, one from the Materials Project in space group C2, lies 19 meV per atom below the crystal.", "The electrons with a U may settle in several states, and this is the lowest that a search found in this cell."]}, "run_times": {"this_property": ["Our DFT code, r²SCAN+U single point with density of states (26 atoms, 108 k-points, 864-point k-mesh for the density of states, spin-polarised): 5.3 min on 16 vCPUs (Intel Xeon)."]}}